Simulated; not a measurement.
{"formula": "CsRbBeCl4", "space_group": "P2_1/m", "property": "spin–orbit splittings at the band edges", "method": {"name": "r²SCAN with spin–orbit coupling", "program": "dft", "known_error": "In our tests on 11 semiconductors with no atom heavier than tellurium, r²SCAN's split-off energies were typically 5% under the measured ones (in Carrier and Wei, arXiv:cond-mat/0403409), while its gaps are usually too narrow, and its spin splittings have had only one test against measurement (Sakano et al., arXiv:1205.3005)."}, "notes": ["The bands, and so the gap, were made self-consistent with spin–orbit coupling, with no atom moved.", "The crystal has an inversion, which with time reversal keeps every level twofold, so no band's spins are split.", "Coordinates of k are in the reciprocal axes of the conventional cell.", "The remaining notes are on the crystal's structure and ground state.", "The gap of a halide in r²SCAN+rVV10 is typically 25 to 35% too narrow, by our tests."], "structure": {"cell": {"a": 6.43, "b": 6.908, "c": 9.626, "beta": 111.25}, "sites": [["Cs", "2e", 0.1297, 0.25, 0.3916], ["Rb", "2e", 0.2955, 0.25, 0.9754], ["Be", "2e", 0.6506, 0.25, 0.7741], ["Cl", "2e", 0.8158, 0.25, 0.0038], ["Cl", "2e", 0.8708, 0.25, 0.6687], ["Cl", "4f", 0.4573, 0.0099, 0.7206]], "relaxed_in": "r²SCAN+rVV10", "starting_structure": "a calculated one from the Alexandria database"}, "values": {"r²SCAN_gap_without_the_coupling_eV": 6.36, "r²SCAN_gap_with_the_coupling_eV": 6.35, "valence_top_at": "zone-boundary point k = (0.5, 0, −0.5)", "conduction_bottom_at": "Γ", "valence_spin_splitting_meV": 0, "valence_spin_splitting_coefficient_α_eV_Å": 0, "conduction_spin_splitting_meV": 0, "conduction_spin_splitting_coefficient_α_eV_Å": 0}, "ground_state": {"method": "r²SCAN+rVV10", "program": "dft", "energy_above_hull_meV_per_atom": 6, "magnetic_order": "none"}, "notes_on_the_results": {"notes": ["Without the coupling, neither edge is a threefold level that lies clear of the other bands, so no split-off energy is given."]}, "run_times": {"this_property": ["r²SCAN single point, 2 runs (14 atoms): 5 s (24 k-points) and 9 s (96 k-points) on 4 vCPUs (AMD EPYC).", "r²SCAN single point with band energies (14 atoms, 24 k-points, bands at 84 k-points): 12 s on 16 vCPUs (Intel Xeon).", "r²SCAN single point with band energies (14 atoms, 24 k-points, bands at 25 k-points): 17 s on 4 vCPUs (Intel Xeon).", "r²SCAN+SOC single point with band energies (14 atoms, 24 k-points, with a search for the band edges over many further k-points): 45 s on 16 vCPUs (Intel Xeon).", "Together these used 17 vCPU-minutes."]}}